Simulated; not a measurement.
{"formula": "Ag2Au6Zn", "space_group": "P4_2/mnm", "property": "relaxed structure and formation energy", "method": {"name": "r²SCAN", "program": "dft", "known_error": "On alloys and other crystals with few anions or none in our tests, it missed measured formation enthalpies by 0.05 eV per atom and volumes by 1.5% on average. Its competing phases and elements may have used any of our builds. Put on one zero, their energies agreed within 0.13 meV per atom in nine of ten, but about one magnetic run in fifty ended in another state."}, "notes": ["A learned potential took the relaxation's first steps, and DFT finished it. No distortion of lower symmetry was looked for, except any that an order of spins or orbitals brings, so the crystal may be unstable against one.", "The values with spin–orbit coupling rest on a further run, with no atom moved. All the others leave it out.", "The hull is built from a list of measured and predicted phases of these elements, in the same method. Most of those were relaxed by a learned potential and then loosely by DFT, which in a few left the potential's cell as it was.", "In our tests the cohesive energies of 22 transition metals missed by 0.4 eV per atom on average, and a compound carries its elements' errors in proportion.", "The states at the Fermi level are averaged over about 0.1 eV.", "A label such as Au1 counts that element's sites, in the structure's order.", "The formation energy is relative to fcc Ag, fcc Au and hcp Zn.", "Our list of phases has no other structure of this formula, so none was compared."], "values": {"formation_energy_eV_per_atom": -0.088, "energy_above_hull_meV_per_atom": 17, "cohesive_energy_eV_per_atom": 3.17, "band_gap_eV": 0.0, "states_at_fermi_level_per_eV_per_atom": 0.27, "unenhanced_sommerfeld_coefficient_mJ_per_K2_per_mol_of_atoms": 0.63, "density_g_per_cm3": 15.81, "volume_Å3_per_atom": 17.07, "magnetic_order": "none", "formation_energy_with_spin_orbit_eV_per_atom": -0.088, "band_gap_with_spin_orbit_eV": 0.0, "states_at_fermi_level_with_spin_orbit_per_eV_per_atom": 0.28, "dimensions_of_bonding": 3, "is_polar": false, "nearest_neighbours_Å": {"Au–Zn": 2.76, "Ag–Au": 2.84}, "neighbours": {"Ag": "10 Au at 2.84 to 2.95 Å and 2 Zn at 2.94 Å [cuboctahedron]", "Au1": "2 Zn at 2.76 Å, 4 Ag (2 at 2.84 and 2 at 2.95 Å) and 6 Au (4 at 2.88 and 2 at 3.01 Å) [cuboctahedron]", "Au2": "3 Ag (2 at 2.85 and 1 at 2.88 Å), 1 Zn at 2.87 Å and 8 Au at 2.88 to 3.01 Å [cuboctahedron]", "Zn": "8 Au (4 at 2.76 and 4 at 2.87 Å) and 4 Ag at 2.94 Å [cuboctahedron]"}, "lowest_mixture_of_other_formulas": [{"formula": "Ag2Au3", "space_group": "P4/m", "share_of_atoms": 0.556, "formation_energy_eV_per_atom": -0.071, "structure_is_from": "OQMD"}, {"formula": "Au3Zn", "space_group": "Cmce", "share_of_atoms": 0.444, "formation_energy_eV_per_atom": -0.149, "structure_is_from": "the Materials Project"}], "energy_above_that_mixture_meV_per_atom": 17}, "structure": {"cell": {"a": 8.724, "c": 4.037}, "sites": [["Ag", "4f", 0.327, 0.327, 0], ["Au", "4g", 0.3476, 0.6524, 0], ["Au", "8i", 0.0035, 0.6713, 0], ["Zn", "2a", 0, 0, 0]], "relaxed_in": "r²SCAN", "before_relaxation": {"source": "a calculated one from the Alexandria database", "space_group": "P4_2/mnm", "cell": {"a": 8.627, "c": 4.26}, "sites": [["Ag", "4f", 0.3255, 0.3255, 0], ["Au", "4g", 0.3465, 0.6535, 0], ["Au", "8i", 0.0075, 0.6713, 0], ["Zn", "2a", 0, 0, 0]]}}, "notes_on_the_results": {"notes": ["The relaxed crystal is itself among the listed phases, one from Alexandria.", "No lower state came from starting with parallel spins.", "Its electrons could fill whole bands, but these overlap the next by at least 1.79 eV."]}, "run_times": {"relaxation_and_ground_state": ["The learned potential PET-MAD, first guess at the structure, which DFT may not use (18 atoms): 11 s on 4 vCPUs (Intel Xeon).", "r²SCAN single point, 5 runs (18 atoms): from 18 s (108 k-points, light settings) to 46 s (288 k-points) on 4 vCPUs (Intel Xeon), summing to 2.6 min.", "r²SCAN relaxation, 2 runs (18 atoms): 26 s (126 k-points, 7 steps) and 30 s (288 k-points, 6 steps) on 16 vCPUs (Intel Xeon).", "r²SCAN single point with band energies (18 atoms, 160 k-points, bands at 103 k-points): 21 s on 16 vCPUs (Intel Xeon).", "r²SCAN single point with density of states (18 atoms, 64 k-points, 512-point k-mesh for the density of states): 26 s on 16 vCPUs (AMD EPYC).", "r²SCAN+SOC single point with density of states (18 atoms, 64 k-points, 512-point k-mesh for the density of states): 52 s on 16 vCPUs (Intel Xeon).", "Together these used 52 vCPU-minutes."]}}